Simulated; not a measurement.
{"formula": "Ca2Zn3Ga5", "space_group": "Ibam", "property": "Bader charges", "method": {"name": "r²SCAN, with Bader's analysis of the density", "program": "our DFT code", "known_error": "In our tests on over 100 crystals, our DFT code's and VASP's mean charges of an element differed by 0.01 e in the median, and by about 0.3 e at most, in perchlorates, where our DFT code's match a calculation with all the electrons."}, "notes": ["Sites are numbered by element in the order of the structure's list, and are given only where an element's atoms differ by 0.05 e or more.", "A Bader charge is not an oxidation state: in a salt it's usually smaller, and in an alloy it also counts how the atoms share the space.", "Our own script averages the atoms' charges, and gives any maximum of the density on a bond between two like atoms of a non-metal or metalloid to those atoms.", "Electrons between the atoms, as in an electride, count as an atom's unless the density has a maximum there."], "values": {"mean_charges_e": {"Ca": 1.39, "Zn": -0.3, "Ga": -0.37}, "charges_of_unlike_sites_e": {"Zn1": -0.09, "Zn2": -0.41, "Ga1": -0.26, "Ga2": -0.23, "Ga3": -0.58}, "mean_basin_volumes_Å3": {"Ca": 14.4, "Zn": 18.6, "Ga": 20.8}}, "structure": {"cell": {"a": 11.016, "b": 11.704, "c": 5.851}, "sites": [["Ca", "8j", 0.2501, 0.1255, 0], ["Zn", "4a", 0, 0, 0.25], ["Zn", "8j", 0.1377, 0.3754, 0], ["Ga", "4b", 0.5, 0, 0.25], ["Ga", "8g", 0, 0.2486, 0.25], ["Ga", "8j", 0.1403, 0.8768, 0]], "relaxed_in": "r²SCAN", "starting_structure": "a calculated one from the Alexandria database"}, "ground_state": {"method": "r²SCAN", "program": "our DFT code", "energy_above_hull_meV_per_atom": 8, "magnetic_order": "none"}, "run_times": {"this_property": ["Our DFT code, r²SCAN single point with Bader charges (20 atoms, 288 k-points): 26 s on 16 vCPUs (AMD EPYC)."]}}